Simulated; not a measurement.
{"formula": "Nd2Ti2O5S2", "space_group": "I4/mmm", "property": "point defect", "of": {"defect": "N on S's site"}, "method": {"name": "r²SCAN supercell at one k-point, searched from several starting structures in PBEsol, relaxed in VASP, given its energies by single points in our DFT code, corrected for its size, and set against HSE06's band edges", "program": "VASP 6.6.1 for the supercells' structures, with our DFT code for their energies, our DFT code for the band edges and the permittivity, and pydefect 0.10.1 for the correction", "known_error": "Twenty-four acceptors' levels were 0.26 eV from measured ones on average, and mostly too deep, and localised holes were up to 0.8 eV too deep; formation energies were 0.5 eV off for Schottky and Frenkel pairs, nearly all in halides, and a like calculation of neutral oxygen vacancies was 0.8 eV off. All those tests but the oxygen vacancies' had VASP's energies for the supercells, and not our DFT code's. The cells weren't relaxed again in our DFT code, which would usually change the energies only slightly. A capture's relaxation and emission peak are more sensitive to that."}, "notes": ["Charges from +1 to −1 were calculated, in a supercell of 99 atoms whose images lie 11.5 Å apart. There, at one mean-value k-point, away from Γ, VASP relaxed ten defect structures with PBEsol, and then, with r²SCAN, the best at each charge that the defect held. A relaxation stops, often at its first step in the second functional, once it is predicted to gain under 4 meV more in the first or 8 meV in the second, and that gain is counted. One that runs out of steps may have up to 50 meV left. The size correction (after Kumagai and Oba) uses a static permittivity of 24 to 117 by axis.", "Aligned by the mean electrostatic potential, HSE06's valence-band top lies 0.37 eV below r²SCAN's, and its conduction-band bottom 0.45 eV above r²SCAN's, whose gap is 1.20 eV with the supercell's settings. The 4f electrons of Nd are held in the core, so any band edge, level or trapping that they would bring is left out. Unless it is said below, a deep level stays put while those edges move, so its depth changes by that edge's shift.", "N₂ and O₂ are taken as no richer than at 1000 K and 1 bar, and all else is at 0 K.", "Only the nearest neighbours are listed, so longer bonds may be left out.", "The remaining notes are on the crystal's structure and ground state.", "Nd is calculated as trivalent, with its 4f electrons held in the core, so their moment and levels are left out. Its PAW file is pslibrary's, regenerated with an added f projector that was set by agreement with VASP.", "The gap in r²SCAN is typically 20 to 30% too narrow, by our tests."], "caution": "Some of these results are doubtful; see the notes after them.", "values": {"host_band_gap_eV": 2.03, "stable_charges": [0, -1], "further_charges_may_be_stable": true, "transition_levels": [{"charges": "0/-1", "above_valence_band_eV": 0.16, "below_conduction_band_eV": 1.86, "kind": "hole localised at the defect"}], "formation_energy_with_fermi_level_at_valence_band_top_eV": {"0": 3.47, "-1": 3.64}, "formation_energy_with_fermi_level_in_mid_gap_eV": 2.62, "growth_for_these_energies": {"favours_the_defect": "most", "chemical_potentials_from_elements_at_0_K_eV": {"N": -1.03, "S": -1.27}, "in_equilibrium_with": ["N₂ gas at 1000 K and 1 bar", "solid TiN from the Materials Project", "solid Nd₂O₂S from the Materials Project", "solid Nd₂Ti₂O₇ from the Materials Project"]}, "unpaired_electrons": {"0": 1, "-1": 0}, "capture_of_a_carrier": {"charge_before": 0, "captures": "electron", "zero_phonon_line_eV": 1.86, "relaxation_energy_eV": 0.83, "mean_phonon_energy_meV": 55, "huang_rhys_factor": 15.1, "classical_barrier_to_nonradiative_capture_eV": 0.32, "emission_peak_if_radiative_eV": 1.03, "emission_width_at_300_K_eV": 0.57}}, "structure": {"cell": {"a": 3.847, "c": 23.306}, "sites": [["Nd", "4e", 0, 0, 0.3349], ["Ti", "4e", 0, 0, 0.0769], ["O", "2a", 0, 0, 0], ["O", "8g", 0, 0.5, 0.0958], ["S", "4e", 0, 0, 0.2032]], "relaxed_in": "r²SCAN", "starting_structure": "a measured one from the Crystallography Open Database"}, "ground_state": {"method": "r²SCAN", "program": "our DFT code", "energy_above_hull_meV_per_atom": 0, "magnetic_order_without_4f_moments": "none"}, "notes_on_the_results": {"notes": ["The formation energies and levels are from single points in our DFT code with r²SCAN, at the same k-point, on the structures that VASP relaxed: the perfect cell's and the defect's at charges of +1 and −1, and also as the trapped hole distorts it. The elements' energies are our DFT code's too, as the chemical potentials are. The structures, the spins, the orbitals that decide which states count and the relaxation that follows a capture are VASP's. So are r²SCAN's own gap and band edges above. Our DFT code holds the 4f electrons of Nd in the core too, with an f projector that was set by agreement with VASP.", "At the level (0/−1) the hole is localised on a single N (one with 4 Nd and 1 Ti neighbours). Its energy is taken from the orbital that it empties, in the distorted cell with that orbital filled, since r²SCAN would spread it out, and moves with the valence-band top from r²SCAN to HSE06. It isn't known whether the defect can turn positive, since no starting structure put a second hole into the first one's distortion.", "At a charge of −1, it has 1 Ti at 1.87 Å, 4 Nd at 2.65 Å and 4 O at 2.69 Å, where S had 5 Nd at 2.86 to 3.07 Å, 1 Ti at 2.94 Å, 4 O at 3.16 Å and 4 S at 3.49 Å (of which 1 Nd is now 3.90 Å away and 4 S are now 3.94 Å away), and lies 0.8 Å off the site. At a charge of 0 the defect has the localised hole. 53% of its orbital is on one N, with 10% on one O nearby. The N's bond to Ti, of 1.87 Å, lengthens by 0.20 Å, and its 4 bonds to Nd, of 2.65 Å, change by between −0.04 and +0.08 Å.", "At a charge of 0 the defect can capture an electron from the conduction-band bottom, which frees 1.86 eV. The atoms then move, by 1.8 amu^½ Å in mass-weighted distance, and give 0.83 eV to phonons, so the emission peaks at 1.03 eV. Of that relaxation, 0.25 eV is the correction for the cell's size, mostly for the ions' polarisation beyond it. The motion and its forces are only those within the cell. By the forces that set off that motion, the phonons' mean energy is 55 meV, and so the Huang–Rhys factor is 15. That makes the band 0.51 eV wide at half its height in the cold, and 0.57 eV at 300 K. The two states' parabolas cross 0.32 eV up, which is the classical barrier to capture without light. Any error in HSE06's gap passes into these energies. Stiff modes rule the phonons' mean energy, so the Huang–Rhys factor is a lower bound. In our tests in GaN, this method's emission peaks were 0.15 to 0.9 eV too low.", "With the Fermi level at the valence-band top, the formation energy is 5.93 eV at a charge of +1. By these runs that charge is never stable, and in a larger cell the defect may not keep it."]}, "run_times": {"this_property": ["Our DFT code, r²SCAN single point (11 atoms, 49 k-points): 8 s on 4 vCPUs (Intel Xeon).", "Our DFT code, HSE06 single point with band energies (11 atoms, 147 k-points, bands at 2 k-points): 2.1 min on 16 vCPUs (Intel Xeon).", "Our DFT code, r²SCAN single point with band energies (11 atoms, 144 k-points, bands at 4 k-points): 9 s on 4 vCPUs (Intel Xeon).", "Our DFT code, r²SCAN DFPT Γ-point phonons, permittivity and Born charges with their ground state (11 atoms, 128 k-points, 512-point k-mesh for the field's response in a reduced basis, 1,536-point k-mesh for the sum of the electric susceptibility): 11 min on 16 vCPUs (AMD EPYC).", "pydefect, finite-size charge corrections, 21 runs: 2 to 4 s each on 4 vCPUs, summing to 53 s.", "Our DFT code, r²SCAN single point, 4 runs (99 atoms, 1 k-point): from 18 s to 54 s (charged cell) on 16 vCPUs (Intel Xeon), summing to 2.7 min.", "Our DFT code, r²SCAN single point with band energies (11 atoms, 144 k-points, bands at 19 k-points): 23 s on 16 vCPUs (Intel Xeon).", "Its runs, timed or not, include those on the perfect crystal, and any on an element, but not those behind its hull of competing phases."]}}